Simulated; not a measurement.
{"formula": "MgCdSe2", "space_group": "P3m1", "property": "point defect", "of": {"defect": "interstitial H"}, "method": {"name": "r²SCAN+rVV10 supercell at one k-point, searched from several starting structures in PBEsol, corrected for its size, and set against HSE06's band edges", "program": "VASP 6.6.1, with our DFT code for the band edges and the permittivity, and pydefect 0.10.1 for the correction", "known_error": "Hydrogen's levels were 0.07 eV from measured ones on average in eight semiconductors; formation energies were 0.5 eV off for Schottky and Frenkel pairs, nearly all in halides, and a like calculation of neutral oxygen vacancies was 0.8 eV off."}, "notes": ["Charges from +1 to −1 were calculated, in a supercell of 48 atoms whose images lie 11.0 Å apart. There, at one mean-value k-point, away from Γ, VASP relaxed twelve defect structures with PBEsol, and then, with r²SCAN+rVV10, the best at each charge that the defect held. A relaxation stops, often at its first step in the second functional, once it is predicted to gain under 4 meV more in the first or 8 meV in the second, and that gain is counted. One that runs out of steps may have up to 50 meV left. The size correction (after Kumagai and Oba) uses a static permittivity of 7.8 to 8.2 by axis.", "H₂ is taken as no richer than at 1000 K and 1 bar, and all else is at 0 K.", "Only its likeliest places were calculated, so a lower one may have been missed. Only the nearest neighbours are listed, so longer bonds may be left out.", "The remaining notes are on the crystal's structure and ground state.", "The gap in r²SCAN+rVV10 is typically 20 to 30% too narrow, by our tests."], "structure": {"cell": {"a": 4.262, "c": 6.922}, "sites": [["Mg", "1a", 0, 0, 0], ["Cd", "1b", "1/3", "2/3", 0.4932], ["Se", "1a", 0, 0, 0.6285], ["Se", "1b", "1/3", "2/3", 0.1111]], "relaxed_in": "r²SCAN+rVV10", "starting_structure": "a calculated one from the Open Quantum Materials Database"}, "values": {"host_band_gap_eV": 2.36, "stable_charges": [1, -1], "transition_levels": [{"charges": "+1/-1", "above_valence_band_eV": 1.6, "below_conduction_band_eV": 0.76}], "formation_energy_with_fermi_level_at_valence_band_top_eV": {"+1": 0.41, "0": 2.72, "-1": 3.62}, "formation_energy_with_fermi_level_in_mid_gap_eV": 1.59, "growth_for_these_energies": {"favours_the_defect": "most", "chemical_potentials_from_elements_at_0_K_eV": {"H": -0.71}, "in_equilibrium_with": ["H₂ gas at 1000 K and 1 bar"]}}, "ground_state": {"method": "r²SCAN+rVV10", "program": "our DFT code", "energy_above_hull_meV_per_atom": 13, "magnetic_order": "none"}, "notes_on_the_results": {"notes": ["Aligned by the mean electrostatic potential, HSE06's valence-band top lies 0.30 eV below r²SCAN+rVV10's, and its conduction-band bottom 0.18 eV above r²SCAN+rVV10's, whose gap is 1.88 eV with the supercell's settings. Unless it is said below, a deep level stays put while those edges move, so its depth changes by that edge's shift.", "The level (+1/−1) takes more than one electron at once (negative U), and there the charge 0 lies 0.70 eV higher.", "At a charge of +1, it has 1 Se at 1.47 Å, and one Mg atom has moved 1.4 Å away from it. At a charge of −1, it has 3 Mg at 2.04 Å."]}, "run_times": {"this_property": ["Our DFT code, r²SCAN single point, 2 runs (4 atoms): 7 s (108 k-points) and 9 s (450 k-points) on 4 vCPUs (AMD EPYC).", "Our DFT code, r²SCAN single point with band energies, 2 runs (4 atoms, 108 k-points): 6 s (bands at 3 k-points) and 8 s (bands at 69 k-points) on 4 vCPUs (AMD EPYC).", "Our DFT code, HSE06 single point (4 atoms, 108 k-points): 12 s on 16 vCPUs (Intel Xeon).", "Our DFT code, r²SCAN single point with band energies (4 atoms, 240 k-points, bands at 4 k-points): 10 s on 4 vCPUs (Intel Xeon).", "Our DFT code, r²SCAN DFPT Γ-point phonons, permittivity and Born charges with their ground state (4 atoms, 196 k-points, further k-points of its own for the field's response): 58 s on 4 vCPUs (Intel Xeon).", "pydefect, finite-size charge corrections, 12 runs: 2 to 3 s each on 4 vCPUs (AMD EPYC), summing to 25 s.", "Its runs, timed or not, include those on the perfect crystal, and any on an element, but not those behind its hull of competing phases."]}}